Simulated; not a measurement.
{"formula": "TlSe", "space_group": "I4/mcm", "property": "an insulator's quasiparticle gap, as photoemission measures it", "method": {"name": "G₀W₀, starting from the crystal as relaxed in r²SCAN+rVV10", "program": "dft", "settings": {"start": "PBE"}, "in_general": "One step of many-body perturbation theory corrects a starting functional's band edges for screened exchange and correlation. Excitons, phonons and spin–orbit coupling, which usually lower absorption edges, are left out. Started from r²SCAN it averaged 0.1 eV above 24 simple solids' measured gaps, and started from HSE06 0.3, scattering by 0.2. From r²SCAN, shallow filled d levels left gaps too narrow, by 1.4 eV in CuCl and 0.5 in ZnO, probably partly because our basis is incomplete. The DFT code calculates the quasiparticle levels. Our own scripts extrapolate them in plane waves and k-points, interpolate the corrections onto the crystal's denser bands, and for heavy atoms may estimate spin–orbit coupling from its effect in r²SCAN."}, "values": {"band_gap_by_G₀W₀_from_PBE_in_eV": null, "least_direct_gap_by_G₀W₀_from_PBE_in_eV": null, "excess_of_the_least_direct_gap_over_the_band_gap_by_G₀W₀_from_PBE_in_eV": null}, "structure": {"cell": {"a": 8.023, "c": 7.027}, "sites": [["Tl", "4a", 0, 0, 0.25], ["Tl", "4b", 0, 0.5, 0.25], ["Se", "8h", 0.1802, 0.6802, 0]], "relaxed_in": "r²SCAN+rVV10", "starting_structure": "a measured one from the Crystallography Open Database"}, "notes_on_the_results": {"notes": ["G₀W₀ from PBE: no result, since PBE leaves this crystal with no gap, or one under 0.1 eV, and so would screen it as a metal. It counts as no value, but on 32 k-points and with nothing extrapolated, the start's gap was 0.34 eV, and G₀W₀'s was 0.91. But the starting bands overlap, or nearly, between those points."]}, "run_times": {"this_calculation": ["G₀W₀@PBE quasiparticle energies with their ground state (8 atoms, 32 k-points, 571 bands, 100 eV screening cutoff): 5.1 min on 4 vCPUs (Intel Xeon)."]}}